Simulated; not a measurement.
{"series": "The step along [0-11] (that of faces tilted towards (100)) on W(211)", "what_changes": "the terraces' width", "about": "These values are gathered from the members' own records, and the series may have further members that aren't given here. A pair of members is compared in the methods that have both. The methods disagree on it if two put it in opposite orders, each by more than any stated margin, and it's otherwise too close to tell if one is within that margin. Signs are counted likewise. A percentage is null where the mean size is within the margin. Agreement between methods doesn't show that they're right.", "quantities": [{"quantity": "the step's energy, in meV/Å", "methods_and_checks": ["Single points in VASP on PBEsol's structures, each stretched to the method's own bulk lattice, at 0 K and with no reconstruction. The slabs are about 18 Å thick, with 0.3 eV of smearing. The method missed our check against 13 measured step energies: r²SCAN+rVV10 was within 20% on Cu, Ag, Pt and Pb, but far off on TiN(111) and Nb(110). Its dipoles were 28% and 76% under two measured ones."], "members": [{"member": "4.6 Å, on (411)", "r²SCAN+rVV10": 142.3, "PBEsol": 132.7, "RPBE": 121.6, "LDA": 133.7}, {"member": "7.3 Å, on (311)", "r²SCAN+rVV10": 152.3, "PBEsol": 140.2, "RPBE": 128.8, "LDA": 141.0}, {"member": "10.0 Å, on (833)", "r²SCAN+rVV10": 160.0, "PBEsol": 147.4, "RPBE": 135.3, "LDA": 148.4}, {"member": "15.5 Å, on (12 5 5)", "note": "In r²SCAN+rVV10, spin lowers the thinner slab by 5 meV for each period of step, so that method's values, which are without spin, aren't of its lowest state. The other methods weren't tried with spin.", "r²SCAN+rVV10": 164.9, "PBEsol": 150.2, "RPBE": 138.1, "LDA": 150.8}], "agreement": {"margin": 3.0, "all methods": {"on_each_member's_sign": {"agree": 4, "disagree": 0}, "on_each_pair's_order": {"agree": 5, "disagree": 0, "too_close_to_tell": 1}}, "PBEsol against r²SCAN+rVV10": {"on_each_member's_sign": {"agree": 4, "disagree": 0}, "on_each_pair's_order": {"agree": 5, "disagree": 0, "too_close_to_tell": 1}, "mean_difference": -12.3, "mean_absolute_difference_as_percent_of_the_mean_size": 7.9, "mean_absolute_difference_in_changes_between_members_as_percent_of_their_mean_size": 20.9}, "RPBE against r²SCAN+rVV10": {"on_each_member's_sign": {"agree": 4, "disagree": 0}, "on_each_pair's_order": {"agree": 5, "disagree": 0, "too_close_to_tell": 1}, "mean_difference": -23.9, "mean_absolute_difference_as_percent_of_the_mean_size": 15.4, "mean_absolute_difference_in_changes_between_members_as_percent_of_their_mean_size": 25.8}, "LDA against r²SCAN+rVV10": {"on_each_member's_sign": {"agree": 4, "disagree": 0}, "on_each_pair's_order": {"agree": 5, "disagree": 0, "too_close_to_tell": 1}, "mean_difference": -11.4, "mean_absolute_difference_as_percent_of_the_mean_size": 7.4, "mean_absolute_difference_in_changes_between_members_as_percent_of_their_mean_size": 22.3}}}, {"quantity": "the step's dipole, in debye for each period", "methods_and_checks": ["Single points in VASP on PBEsol's structures, each stretched to the method's own bulk lattice, at 0 K and with no reconstruction. The slabs are about 18 Å thick, with 0.3 eV of smearing. The method missed our check against 13 measured step energies: r²SCAN+rVV10 was within 20% on Cu, Ag, Pt and Pb, but far off on TiN(111) and Nb(110). Its dipoles were 28% and 76% under two measured ones."], "members": [{"member": "4.6 Å, on (411)", "r²SCAN+rVV10": 0.167, "PBEsol": 0.159, "RPBE": 0.171, "LDA": 0.151}, {"member": "7.3 Å, on (311)", "r²SCAN+rVV10": 0.241, "PBEsol": 0.211, "RPBE": 0.229, "LDA": 0.195}, {"member": "10.0 Å, on (833)", "r²SCAN+rVV10": 0.225, "PBEsol": 0.197, "RPBE": 0.213, "LDA": 0.18}, {"member": "15.5 Å, on (12 5 5)", "note": "In r²SCAN+rVV10, spin lowers the thinner slab by 5 meV for each period of step, so that method's values, which are without spin, aren't of its lowest state. The other methods weren't tried with spin.", "r²SCAN+rVV10": 0.243, "PBEsol": 0.215, "RPBE": 0.229, "LDA": 0.199}], "agreement": {"margin": 0.02, "all methods": {"on_each_member's_sign": {"agree": 4, "disagree": 0}, "on_each_pair's_order": {"agree": 3, "disagree": 0, "too_close_to_tell": 3}}, "PBEsol against r²SCAN+rVV10": {"on_each_member's_sign": {"agree": 4, "disagree": 0}, "on_each_pair's_order": {"agree": 3, "disagree": 0, "too_close_to_tell": 3}, "mean_difference": -0.0235, "mean_absolute_difference_as_percent_of_the_mean_size": 10.7, "mean_absolute_difference_in_changes_between_members_as_percent_of_their_mean_size": 27.0}, "RPBE against r²SCAN+rVV10": {"on_each_member's_sign": {"agree": 4, "disagree": 0}, "on_each_pair's_order": {"agree": 3, "disagree": 0, "too_close_to_tell": 3}, "mean_difference": -0.0085, "mean_absolute_difference_as_percent_of_the_mean_size": 4.8, "mean_absolute_difference_in_changes_between_members_as_percent_of_their_mean_size": 22.1}, "LDA against r²SCAN+rVV10": {"on_each_member's_sign": {"agree": 4, "disagree": 0}, "on_each_pair's_order": {"agree": 3, "disagree": 0, "too_close_to_tell": 3}, "mean_difference": -0.0377, "mean_absolute_difference_as_percent_of_the_mean_size": 17.2, "mean_absolute_difference_in_changes_between_members_as_percent_of_their_mean_size": 37.3}}}]}